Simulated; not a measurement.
{"title": "On amorphous ZrF₄, one Zr atom takes 1 H in exchange for the surface's halide", "sort": "ligand exchange", "process": "A model of a step in thermal atomic layer etching. Materials and reagents are varied systematically, so this pair needn't be a known or workable etch.", "surface": "amorphous ZrF₄. The reacting atom is one of the top Zr atoms, chosen for its low coordination. It starts with 6 F as neighbours, of which 1 F is terminal.", "notation": "Each energy is that of its equation's right side less the left, so it's negative where energy is released. What isn't in square brackets is a gas.", "series": [{"series": "On fluorides and fluorinated surfaces, a metal atom takes 1 H in exchange for the surface's halide", "what_changes": "the surface", "here": "amorphous ZrF₄"}, {"series": "On surfaces of ZrF₄, a metal atom takes 1 H in exchange for the surface's halide", "what_changes": "the face or the site", "here": "amorphous ZrF₄"}, {"series": "On amorphous ZrF₄, one Zr atom takes 1 of an anionic ligand in exchange for the surface's halide", "what_changes": "the ligand", "here": "H"}, {"series": "On amorphous ZrF₄, one Zr atom takes one H after another", "what_changes": "their number", "here": 1}], "method": {"slab": "The slab is the lowest of 16 melts that were quenched within about 25 ps by the learned potential PET-MAD with D3(BJ). Both its sides were relaxed in r²SCAN+rVV10 before its lowest atoms were held. For this record DFT relaxed all but the 29 held atoms of the slab's 105 (Zr₂₁F₈₄), in a periodic cell of 11.80 by 11.80 Å at 90° (1.39 nm²) that is 32.5 Å high.", "dft": "Plane-wave PAW DFT in our DFT code, with a cutoff of 570 eV (around which the plane waves fade out), the Γ point alone, Gaussian smearing of 0.02 eV and a dipole correction. Each gas is one molecule in a box, at the same cutoff. Structures were converged on r²SCAN+rVV10's own forces, to 0.03 eV/Å unless a doubt says otherwise, by our optimiser, in which a learned potential only chooses the next point. Each energy is then a single point with a search for lower electronic states, magnetic ones included. The values in HSE06-D3(BJ), rev-vdW-DF2, RPBE and ωB97M-V are such single points on r²SCAN+rVV10's structures, and not those methods' own minima or saddles. RPBE has no dispersion term, so can put a state that dispersion binds, as it does a large adsorbed molecule, far too high.", "search": "Each changed surface was searched with the potential PET-MAD-S 1.6, learned from r²SCAN without spin, with D3(BJ) added, in 192 to 480 relaxations from random starts, short hot dynamics, ligands placed anew and hops of anions. Only forms in which every ligand is whole and bonded to the reacting atom, and no other metal atom has moved by over 1.6 Å, were counted. Those counts include a deeper search, from new starts and with more moves of anions, for the surface without its Zr atom and 4 F. More starts were then made from these states' forms and their relatives' (with other ligands, or more or fewer, on this slab or a like one), and most were first relaxed and ranked with a second learned potential. Such a start led DFT to the given form of [the surface with 1 H on its Zr atom and 1 F fewer]. This record's counts and times leave out that ranking, and the starts that weren't kept. Molecules' shapes and spins were searched with the learned potential OrbMol-v2. DFT relaxed the lowest one or few of each, and its own lowest is given. A lower form may exist."}, "known_errors": ["This sort missed our check against the temperatures at which chlorosilanes and TiCl₄ begin to etch fluoride powders, which tests only an order. Over 17 cases, the energy of an atom's whole removal from one flat face in r²SCAN+rVV10 put 28 of 38 like pairs (74%) in the measured order, where the mark was 75% and chance gives 50%. Those cases rest on seven slabs, and no other ligand or sort of surface was tested.", "Those repeats were made without any deeper search. On halides, slabs with 1.5 to 2.1 times the atoms changed 12 cases' energies by 0.076 eV on average (2.1% of their mean size), and by at most 0.22. VASP, on the same structures and where it found the same total moments, changed 26 cases' energies by 0.035 eV on average (1.3% of their mean size), and by at most 0.18. A finer k-mesh changed 24 cases' energies by 0.007 eV on average (0.2% of their mean size), and by at most 0.08.", "With two or more ligands on the atom, one search alone can miss a far lower form. ", "Molecules and crystals passed our check of the changes between like cases, against measured or tabulated enthalpies, which include the vibrations that these energies lack. r²SCAN+rVV10's mean errors, with their shares of the enthalpies' mean size, were 0.17 eV (5%) for 19 sublimations of halides, 0.10 eV (9%) for 13 gaseous dimers and adducts, 0.31 eV (33%) for 9 gas reactions that each exchange two to four F for Cl (half of it from InF₃ alone) and 0.33 eV (35%) for 4 reactions that form gaseous acetylacetonates. In the first two groups its values mostly lie above the enthalpies. On r²SCAN+rVV10's structures the four shares were 4, 8, 50 and 52% in HSE06-D3(BJ); 11, 10, 39 and 46% in rev-vdW-DF2; 43, 42, 41 and 53% in RPBE; 4, 5, 35 and 24% in ωB97M-V.", "Energies are electronic ones, extrapolated to no smearing, with no zero-point, thermal or entropy terms and no spin–orbit coupling. They hold for this slab and coverage, and the slab's size wasn't varied for this case.", "These are differences between minima. No barrier was calculated, nor any decomposition of the ligands, and each gas is the one written molecule, though some would condense or form larger ones."], "doubts": ["An amorphous surface has many unlike sites, and this is one site of one small model."], "values": [{"quantity": "energy to take up the last ligand from its acid", "definition": "[the starting surface] + H₂ → [the surface with 1 H on its Zr atom and 1 F fewer] + HF", "eV": {"r²SCAN+rVV10": 2.02, "HSE06-D3(BJ)": 1.84, "rev-vdW-DF2": 2.04, "ωB97M-V": 1.99}}, {"quantity": "energy for the atom to leave with its ligands", "definition": "[the surface with 1 H on its Zr atom and 1 F fewer] → [the surface without its Zr atom and 4 F] + ZrHF₃", "eV": {"r²SCAN+rVV10": 3.2, "HSE06-D3(BJ)": 2.95, "rev-vdW-DF2": 2.55, "RPBE": 1.13, "ωB97M-V": 3.1}, "agreement": "The 4 methods with dispersion agree on the sign, and span 0.65 eV, or 20% of r²SCAN+rVV10's value. RPBE, without dispersion, has the same sign as r²SCAN+rVV10."}, {"quantity": "energy for the atom to leave as its plain halide", "definition": "[the starting surface] → [the surface without its Zr atom and 4 F] + ZrF₄", "eV": {"r²SCAN+rVV10": 2.97, "HSE06-D3(BJ)": 2.73, "rev-vdW-DF2": 2.39, "ωB97M-V": 2.97}}, {"quantity": "energy of the whole removal from this site", "definition": "[the starting surface] + H₂ → [the surface without its Zr atom and 4 F] + ZrHF₃ + HF", "eV": {"r²SCAN+rVV10": 5.23, "HSE06-D3(BJ)": 4.79, "rev-vdW-DF2": 4.59, "ωB97M-V": 5.09}}, {"quantity": "energy to take up the last ligand from another reagent", "definition": "[the starting surface] + SiH₄ → [the surface with 1 H on its Zr atom and 1 F fewer] + SiH₃F", "eV": {"r²SCAN+rVV10": 0.86, "HSE06-D3(BJ)": 0.84, "ωB97M-V": 0.89}}, {"quantity": "energy of the whole removal from this site by that reagent", "definition": "[the starting surface] + SiH₄ → [the surface without its Zr atom and 4 F] + ZrHF₃ + SiH₃F", "eV": {"r²SCAN+rVV10": 4.07, "HSE06-D3(BJ)": 3.8, "rev-vdW-DF2": 3.49, "ωB97M-V": 3.98}}], "notes": ["In the search for the surface with 1 H on its Zr atom and 1 F fewer, the learned potential met a form 2.17 eV below the given one, in which a ligand broke up or bonded to another atom than a metal's, and which DFT didn't calculate. That potential is unreliable where electrons pass to such a metal: it put a hydride on ZrF₄ 2.2 eV lower with its H moved to an F, which in r²SCAN+rVV10 is 2.7 eV higher.", "With 1 H, 1 H lies under the surface, and no way there was calculated. So that state's energy isn't that of binding on top."], "states": {"about": "All of these are r²SCAN+rVV10's, unless a key names another method. An atom's number is its place in the cell, and a bonded neighbour is any atom within about 1.3 times the sum of the covalent radii. A slab's gap and edges are those of the whole thin slab at its k-points, surface states and underside included, so they aren't the material's own. Where a molecule has no bound empty level, its LUMO is a state of its box. The dipole is the whole cell's, and is positive where its positive end is on top. Numbers differ from state to state. Positions are those of the reacting atom, its ligands and their bonded neighbours, or of the atoms around a vacancy, with the vacuum along +z.", "each": [{"state": "the starting surface", "formula": "Zr₂₁F₈₄", "bonded_neighbours_Å": {"Zr91": "F26 1.87, F61 2.02, F31 2.03, F56 2.04, F35 2.05, F71 2.12"}, "bonds_that_tie_it_to_the_surface_Å": {"Zr91": [2.02, 2.03, 2.04, 2.05, 2.12]}, "bader_charges_e": {"Zr91": 2.89}, "gap_eV": {"r²SCAN+rVV10": 5.57, "HSE06-D3(BJ)": 7.06}, "band_edges_from_the_vacuum_eV": {"r²SCAN+rVV10": {"highest_filled": -10.66, "lowest_empty": -5.09}, "HSE06-D3(BJ)": {"highest_filled": -11.84, "lowest_empty": -4.78}}, "dipole_e_Å": -0.31, "positions_Å": "F26 0.28 5.49 17.56; F31 -1.58 5.10 15.17; F35 2.39 5.20 15.39; F56 0.40 7.38 15.39; F61 0.55 3.36 15.47; F71 0.56 5.50 13.59; Zr91 0.37 5.36 15.69"}, {"state": "the surface with 1 H on its Zr atom and 1 F fewer", "formula": "Zr₂₁HF₈₃", "other_starts_relaxed_by_dft_lie_higher_by_eV": [0.06, 0.06, 0.06, 0.07], "bonded_neighbours_Å": {"Zr90": "F25 1.88, F30 2.02, F34 2.05, F60 2.10, F55 2.17, F70 2.20, H105 1.97"}, "bonds_that_tie_it_to_the_surface_Å": {"Zr90": [2.02, 2.05, 2.1, 2.17, 2.2]}, "ligands'_bonds_to_metal_atoms_Å": ["H: H105–Zr89 1.86, H105–Zr90 1.97"], "rise_from_its_starting_place_Å": -0.39, "bader_charges_e": {"Zr90": 2.81, "H105": -0.51}, "gap_eV": {"r²SCAN+rVV10": 4.51, "HSE06-D3(BJ)": 5.65}, "band_edges_from_the_vacuum_eV": {"r²SCAN+rVV10": {"highest_filled": -9.62, "lowest_empty": -5.11}, "HSE06-D3(BJ)": {"highest_filled": -10.45, "lowest_empty": -4.8}}, "dipole_e_Å": -0.26, "positions_Å": "F25 0.51 5.55 17.13; F30 -1.58 4.96 15.13; F34 2.40 5.17 14.70; F55 0.43 7.28 15.18; F60 0.88 3.18 15.97; F70 0.43 3.61 13.69; Zr89 -0.18 6.10 11.73; Zr90 0.43 5.11 15.30; H105 0.38 5.89 13.49"}, {"state": "H₂", "formula": "H₂", "bonded_neighbours_Å": {"H1": "H2 0.74"}, "bader_charges_e": {"H1": 0.0, "H2": 0.0}}, {"state": "HF", "formula": "HF", "bonded_neighbours_Å": {"H1": "F2 0.92"}, "bader_charges_e": {"H1": 0.72, "F2": -0.72}}, {"state": "the surface without its Zr atom and 4 F", "formula": "Zr₂₀F₈₀", "other_starts_relaxed_by_dft_lie_higher_by_eV": [0.04, 0.15, 0.18, 0.2], "bonded_neighbours_Å": {"F26": "Zr81 1.88", "F67": "Zr86 2.07, Zr82 2.27", "Zr81": "F26 1.88, F5 2.03, F22 2.06, F23 2.13, F55 2.13, F24 2.14, F15 2.39", "Zr82": "8 F at 1.87 to 2.27", "Zr86": "8 F at 2.04 to 2.71", "F34": "Zr90 1.88", "Zr100": "F20 1.88, F30 1.91, F47 2.07, F39 2.08, F45 2.10, F68 2.21", "Zr91": "F40 1.86, F33 2.06, F15 2.08, F19 2.12, F18 2.14, F1 2.26, F58 2.27"}, "gap_eV": {"r²SCAN+rVV10": 5.75, "HSE06-D3(BJ)": 7.24}, "dipole_e_Å": -0.05, "positions_Å": "F26 10.08 4.78 15.34; F34 16.35 15.96 15.55; F67 12.20 6.80 13.77; Zr81 9.21 3.91 13.92; Zr82 11.97 9.03 14.14; Zr86 11.76 6.28 11.81; Zr91 7.92 8.02 14.15; Zr100 13.15 12.91 14.83"}, {"state": "ZrHF₃", "formula": "ZrHF₃", "bonded_neighbours_Å": {"Zr1": "H2 1.85, F4 1.89, F5 1.89, F3 1.89"}, "bader_charges_e": {"Zr1": 2.6, "H2": -0.54, "F3": -0.69, "F4": -0.69, "F5": -0.69}, "homo_lumo_gap_eV": {"r²SCAN+rVV10": 5.4, "HSE06-D3(BJ)": 6.43}, "positions_Å": "Zr1 8.40 8.31 8.09; H2 6.68 7.88 8.63; F3 9.31 6.68 7.78; F4 8.25 9.33 6.50; F5 9.20 9.30 9.49"}, {"state": "ZrF₄", "formula": "ZrF₄", "bonded_neighbours_Å": {"Zr1": "F5 1.90, F3 1.90, F2 1.90, F4 1.90"}, "bader_charges_e": {"Zr1": 2.75, "F5": -0.69}}, {"state": "SiH₄", "formula": "SiH₄", "bonded_neighbours_Å": {"Si1": "H2 1.48, H4 1.48, H3 1.48, H5 1.48"}, "bader_charges_e": {"Si1": 2.77, "H5": -0.69}}, {"state": "SiH₃F", "formula": "SiH₃F", "bonded_neighbours_Å": {"Si1": "H3 1.48, H2 1.48, H4 1.48, F5 1.60"}, "bader_charges_e": {"Si1": 2.96, "H4": -0.7, "F5": -0.87}}]}, "run_times": ["r²SCAN+rVV10 relaxation in our DFT code, with the learned potential PET-MAD choosing the steps, 16 runs (100 to 105 atoms): 66 to 453 s each on 16 vCPUs (AMD EPYC, AMD EPYC 9755, Intel Xeon).", "r²SCAN+rVV10 single point in our DFT code, with a search for lower electronic states, 16 runs (100 to 105 atoms): 83 to 688 s each on 16 vCPUs (AMD EPYC, AMD EPYC 9755, Intel Xeon).", "search for low forms with the learned potential PET-MAD and D3(BJ), 6 runs (100 to 105 atoms): 1,645 to 4,433 s each on 16 vCPUs (AMD EPYC, Intel Xeon).", "rev-vdW-DF2 single point in our DFT code, with a search for lower electronic states, 4 runs (100 to 105 atoms): 84 to 153 s each on 16 vCPUs (AMD EPYC, AMD EPYC 9755, Intel Xeon).", "RPBE single point in our DFT code, with a search for lower electronic states, 4 runs (100 to 105 atoms): 38 to 93 s each on 16 vCPUs (AMD EPYC, AMD EPYC 9755, Intel Xeon).", "HSE06-D3(BJ) single point in our DFT code, with a search for lower electronic states, 4 runs (100 to 105 atoms): 17 s each on one H100.", "ωB97M-V single point in our DFT code, with a search for lower electronic states, 4 runs (100 to 105 atoms): 43 to 83 s each on one H100.", "search for a molecule's low forms with the learned potential OrbMol-v2, 6 runs (2 to 5 atoms): 13 to 16 s each on 8 vCPUs (AMD EPYC, Intel Xeon).", "r²SCAN+rVV10 relaxation of a molecule in our DFT code, with the learned potential OrbMol-v2 choosing the steps, 6 runs (2 to 5 atoms): 10 to 37 s each on 16 vCPUs (AMD EPYC, Intel Xeon).", "r²SCAN+rVV10 single point of a molecule in our DFT code, with a search for lower electronic states, 6 runs (2 to 5 atoms): 32 to 117 s each on 8 vCPUs (AMD EPYC, Intel Xeon).", "rev-vdW-DF2 single point of a molecule in our DFT code, with a search for lower electronic states, 6 runs (2 to 5 atoms): 16 to 57 s each on 8 vCPUs (AMD EPYC, Intel Xeon).", "RPBE single point of a molecule in our DFT code, with a search for lower electronic states, 6 runs (2 to 5 atoms): 8 to 31 s each on 8 vCPUs (AMD EPYC, Intel Xeon).", "HSE06-D3(BJ) single point of a molecule in our DFT code, with a search for lower electronic states, 5 runs (2 to 5 atoms): 19 to 55 s each on 8 vCPUs (AMD EPYC, Intel Xeon).", "ωB97M-V single point of a molecule in our DFT code, with a search for lower electronic states, 5 runs (2 to 5 atoms): 66 to 266 s each on 8 vCPUs (AMD EPYC, Intel Xeon).", "HSE06-D3(BJ) single point of a molecule in our DFT code, with a search for lower electronic states (5 atoms): 12 s on one H200.", "ωB97M-V single point of a molecule in our DFT code, with a search for lower electronic states (5 atoms): 14 s on one H200."]}